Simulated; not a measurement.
{"formula": "WMoSe2S2", "space_group": "P-6m2", "property": "relaxed structure and formation energy", "method": {"name": "r²SCAN+rVV10", "program": "our DFT code", "known_error": "On layered crystals in our tests, it missed measured formation enthalpies by 0.08 eV per atom and volumes by 1.9% on average. Its competing phases and elements may have used any of our builds. Put on one zero, their energies agreed within 0.13 meV per atom in nine of ten, but about one magnetic run in fifty ended in another state."}, "notes": ["A learned potential took the relaxation's first steps, and DFT finished it. No distortion of lower symmetry was looked for, except any that an order of spins or orbitals brings, so the crystal may be unstable against one.", "The values with spin–orbit coupling rest on a further run, with no atom moved. All the others leave it out. In our tests on six compounds, our DFT code and VASP differed by 0.01 eV per atom on average in the coupling's effect on the formation energy.", "The hull is built from a list of measured and predicted phases of these elements, in the same method. Most of those were relaxed by a learned potential and then loosely by DFT, which in a few left the potential's cell as it was.", "In our tests the cohesive energies of 22 transition metals missed by 0.4 eV per atom on average, and a compound carries its elements' errors in proportion.", "Through its 6 Se, W shares edges with 6 W. Through its 6 S, Mo shares edges with 6 Mo.", "The formation energy is relative to bcc W, bcc Mo, trigonal Se and orthorhombic S₈.", "With spin–orbit coupling a gap in r²SCAN+rVV10 is usually too narrow, so it needn't be nearer the real one than the gap without."], "caution": "Some of these results are doubtful; see the notes after them.", "structure": {"cell": {"a": 3.236, "c": 12.781}, "sites": [["W", "1a", 0, 0, 0], ["Mo", "1d", "1/3", "2/3", 0.5], ["Se", "2h", "1/3", "2/3", 0.1321], ["S", "2g", 0, 0, 0.3798]], "relaxed_in": "r²SCAN+rVV10", "before_relaxation": {"source": "a calculated one from the Alexandria database", "space_group": "P-6m2", "cell": {"a": 3.257, "c": 13.841}, "sites": [["W", "1a", 0, 0, 0], ["Mo", "1d", "1/3", "2/3", 0.5], ["Se", "2h", "1/3", "2/3", 0.1233], ["S", "2g", 0, 0, 0.3885]]}}, "values": {"formation_energy_eV_per_atom": -0.791, "energy_above_hull_meV_per_atom": 44, "cohesive_energy_eV_per_atom": 5.12, "band_gap_eV": 0.58, "gap_is_direct": false, "least_direct_gap_eV": 0.66, "density_g_per_cm3": 7.19, "volume_Å3_per_atom": 19.32, "magnetic_order": "none", "formation_energy_with_spin_orbit_eV_per_atom": -0.778, "band_gap_with_spin_orbit_eV": 0.43, "least_direct_gap_with_spin_orbit_eV": 0.43, "dimensions_of_bonding": 2, "is_polar": false, "nearest_neighbours_Å": {"Mo–S": 2.42, "W–Se": 2.52}, "neighbours": {"W": "6 Se at 2.52 Å and 6 W at 3.24 Å [WSe₆ trigonal prism]", "Mo": "6 S at 2.42 Å and 6 Mo at 3.24 Å [MoS₆ trigonal prism]", "Se": "3 W at 2.52 Å", "S": "3 Mo at 2.42 Å"}, "lowest_mixture_of_other_formulas": [{"formula": "WS2", "space_group": "P6_3/mmc", "share_of_atoms": 0.5, "formation_energy_eV_per_atom": -0.916, "structure_is_from": "the Materials Project"}, {"formula": "MoSe2", "space_group": "R3m", "share_of_atoms": 0.5, "formation_energy_eV_per_atom": -0.754, "structure_is_from": "the Materials Project"}], "energy_above_that_mixture_meV_per_atom": 44}, "measured": ["Measured on MoW(SeS)2 (alloy, P63/mmc): optical gap 1.74 eV (nanostructure, UV-Vis absorbance)."], "notes_on_the_results": {"notes": ["With a gap as narrow as this crystal's, r²SCAN+rVV10 can put the wrong valley lowest, as it does in Ge.", "The strongest bonds, judged by their lengths, form layers, and the shortest contact between those is Se–S at 3.68 Å.", "Another structure of this formula, one from the Materials Project in space group P3m1, lies 13 meV per atom below the crystal. That structure has a formation energy of −0.804 eV per atom and 19.3 Å³ per atom, and is listed with 12 atoms in its primitive cell. On its own mesh of k-points, that structure's gap is 0.9 eV in r²SCAN+rVV10 (a full calculation, which looks between those k-points, may find it up to 1 eV narrower, or closed).", "No moments survive from a start with parallel spins.", "The band gap is indirect, from Γ to K. The least direct gap lies at K.", "At its size, the gap in r²SCAN+rVV10 is typically 20 to 40% too narrow, by our tests, and can be under half the real one."]}, "run_times": {"relaxation_and_ground_state": ["The learned potential PET-MAD, first guess at the structure, which DFT may not use (6 atoms): 11 s on 4 vCPUs (AMD EPYC).", "Our DFT code, r²SCAN+rVV10 single point, 3 runs (6 atoms): from 5 s (98 k-points, spin-polarised) to 17 s (576 k-points) on 4 vCPUs, summing to 31 s.", "Our DFT code, r²SCAN+rVV10 relaxation, 3 runs (6 atoms): from 9 s (243 k-points, 7 steps) to 20 s (432 k-points, 2 steps) on 4 vCPUs, summing to 39 s.", "Our DFT code, r²SCAN+rVV10 single point with band energies, 2 runs (6 atoms, 300 k-points): 13 s (bands at 13 k-points) and 29 s (bands at 124 k-points) on 4 vCPUs.", "Our DFT code, r²SCAN+rVV10+SOC single point with band energies (6 atoms, 128 k-points, bands at 9 k-points): 16 s on 4 vCPUs (AMD EPYC).", "Our DFT code, r²SCAN+rVV10+SOC single point with band energies (6 atoms, 128 k-points, with a search for the band edges over many further k-points): 4 s on 16 vCPUs (AMD EPYC).", "Together these used 10 vCPU-minutes."]}}